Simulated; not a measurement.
{"formula": "Y3Mg3IrCuZn", "space_group": "P-6", "property": "orbital make-up of the electronic states", "method": {"name": "r²SCAN, with Löwdin's projections of the states", "program": "our DFT code", "known_error": "In our tests on 61 crystals, our DFT code and VASP agreed within 0.05 eV on a centre and 1 point on a share nine times in ten, but another choice of orbitals often changes a share by 10 to 60% of itself, and typically moves a centre by 0.1 eV, or by 0.3 for an early metal's d and 0.7 for a metal's p."}, "notes": ["Our DFT code projects the states on free atoms' orbitals, made orthogonal by Löwdin's method, and our own script averages over energy, so counts and shares are approximate.", "A shell's centre is the mean energy of the middle 80% of its filled states, over all its element's atoms, and its marks are the means around their 10% and 90% points. Its count includes its share of the bonds, so a formally empty shell has one too.", "In our tests against measurement (in arXiv:1505.05245 and arXiv:2007.11150), r²SCAN put the d states of Zn and Cd 1.6 to 3.2 eV too high.", "Energies are from the Fermi level, and states are counted down to −12 eV, or −17 for Y 4d and Zn 3d. A shell may have gaps between its marks, so its centre is a mean and needn't be a level. Weight in a distant band can pull a mark far out, and the centre too.", "Densities of states are of both spins, and are converged to about 5%, except beside narrow peaks and in dips. Those at the Fermi level are averaged over about 0.1 eV, so beside a steep edge they take in its tail.", "The d shell of Y is wide enough to take in part of the neighbours' states, so its weight in the filled states and at the Fermi level can be too high.", "These states are calculated without spin–orbit coupling, which would split Ir 5d."], "caution": "Some of these results are doubtful; see the notes after them.", "structure": {"cell": {"a": 7.552, "c": 3.935}, "sites": [["Y", "3j", 0.3103, 0.0689, 0], ["Mg", "3k", 0.0887, 0.6639, 0.5], ["Ir", "1b", 0, 0, 0.5], ["Cu", "1c", "1/3", "2/3", 0], ["Zn", "1f", "2/3", "1/3", 0.5]], "relaxed_in": "r²SCAN", "starting_structure": "a calculated one from the Open Quantum Materials Database"}, "values": {"filled_shells": {"Y 4d": {"electrons_per_atom": 2.4, "centre_eV": -1.87, "lower_mark_eV": -4.1, "upper_mark_eV": -0.2}, "Ir 5d": {"electrons_per_atom": 8.3, "centre_eV": -2.57, "lower_mark_eV": -3.3, "upper_mark_eV": -1.6}, "Cu 3d": {"electrons_per_atom": 9.8, "centre_eV": -3.16, "lower_mark_eV": -3.5, "upper_mark_eV": -2.8}, "Zn 3d": {"electrons_per_atom": 10.0, "centre_eV": -7.2, "lower_mark_eV": -7.2, "upper_mark_eV": -7.2}}, "states_at_the_fermi_level_per_eV_per_atom": 0.88, "mean_states_per_eV_per_atom_in_ranges_from_the_fermi_level": {"−1.5 to 0 eV": 0.52, "−0.3 to 0 eV": 0.91, "0 to 0.3 eV": 0.73, "0 to 1.5 eV": 0.53}, "shares_at_the_fermi_level_percent": {"Y 4d": 54, "Ir 5d": 4, "Cu 3d": 1, "the rest": 40}, "states_at_the_fermi_level_per_eV_per_atom_of_its_element": {"Y 4d": 1.42, "Ir 5d": 0.34, "Cu 3d": 0.093, "Zn 3d": 0.011}}, "ground_state": {"method": "r²SCAN", "program": "our DFT code", "energy_above_hull_meV_per_atom": 0, "magnetic_order": "none"}, "notes_on_the_results": {"notes": ["Within 1.5 eV of the Fermi level the density of states, per eV and atom and averaged over about 0.1 eV, is highest (0.94) at −0.05 eV. It stays above half of that from −0.42 to +0.68 eV. Within 1.5 eV of the Fermi level it is lowest (0.31) at the lower end of that range.", "The rest of the states lies in shells that aren't named, such as most elements' outer s, or in no orbital, as between the atoms. At the Fermi level it is so large that the named shells are a poor description. Most metals' empty p shells aren't projected on, so their neighbours' counts and shares take in part of that weight."]}, "run_times": {"this_property": ["Our DFT code, r²SCAN single point with density of states (9 atoms, 324 k-points, 1,700-point k-mesh for the density of states): 26 s on 16 vCPUs (AMD EPYC)."]}}